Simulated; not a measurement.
{"series": "The structure and bands of amorphous InGaZnO₄", "what_changes": "the rate at which its melt was cooled, of whose effect the cells' later ageing undoes a part", "about": "These values are gathered from the members' own records, and the series may have further members that aren't given here. A pair of members is compared in the methods that have both. The methods disagree on it if two put it in opposite orders, each by more than any stated margin, and it's otherwise too close to tell if one is within that margin. Signs are counted likewise. A percentage is null where the mean size is within the margin. Agreement between methods doesn't show that they're right.", "quantities": [{"quantity": "gap, in eV", "methods_and_checks": ["Plane-wave PAW calculations in the DFT code, on periodic amorphous cells of about 72 metal atoms, which a learned potential quenched and r²SCAN relaxed. The other methods are single points there, and the nuclei are at rest. DD-PBE0 has 1/ε∞ of exact exchange, and HISS is a double range-separated hybrid. DD-RSH-CAM has Thomas and Fermi's range here, counting the d shells, which isn't fitted to ε(q) as the published method's is. Each value is from six to eight cells, which the methods share, so they can agree on a difference that is only the cells' scatter. Cells that began to crystallise were dropped, and r²SCAN aged the rest by keeping the lower forms that passing defects set off. Real films are sputtered or grown, and not quenched. The gap is from the highest filled level to the lowest empty one. The former is a localised tail state, so it isn't a Tauc gap. Before any ageing, eight cells of InGaZnO₄ that were three times as large had mean gaps at Γ 11 ± 4% narrower in r²SCAN and 7 ± 2% in HSE06 than eight of this size (with standard errors). So the gap isn't converged in size, probably since a larger cell holds a deeper tail state. Against measured films, r²SCAN's densities of InGaZnO₄, In₂O₃ and Ga₂O₃ were 2.3% off and the peaks of six bond lengths 0.9% (root mean squares), within our bars of 5 and 2%. Ten measured gaps, of eight compositions from In:Ga:Zn 1:0:1 to Ga₂O₃, were compared with the nearest of ours. On average HSE06's were 21% too narrow, which misses our bar of 15%, r²SCAN's 56%, TASK's 25% and those of G₀W₀ on r²SCAN 6%, while HISS's were 8% too wide, DD-PBE0's 9% and DD-RSH-CAM's 34%. A measured gap is an extrapolated onset, which leaves out the tail states that set these. HSE06's changes with composition were off by 18% of the measured changes (0.14 eV), within our bar of 50%. With no bar set, for InGaZnO₄ and Ga₂O₃ the root of DD-PBE0's ε∞ was 3 to 5% under the refractive index at 620 to 980 nm, and that ε∞ with the ions' part was 1 and 10% over the static permittivity. The masses and edges weren't checked."], "members": [{"member": "cooled at 3 K/ps", "note": "r²SCAN's standard error over 8 cells is 0.03. The two DD hybrids take 1/ε∞ = 0.275.", "r²SCAN": 1.47, "TASK": 2.45, "HSE06": 2.59, "HISS": 3.52, "DD-PBE0": 3.54, "DD-RSH-CAM": 4.32, "G₀W₀ on r²SCAN": 3.06}, {"member": "cooled at 10 K/ps", "note": "r²SCAN's standard error over 8 cells is 0.04. The two DD hybrids take 1/ε∞ = 0.276.", "r²SCAN": 1.37, "TASK": 2.33, "HSE06": 2.49, "HISS": 3.39, "DD-PBE0": 3.43, "DD-RSH-CAM": 4.22, "G₀W₀ on r²SCAN": 2.95}, {"member": "cooled at 270 K/ps", "note": "r²SCAN's standard error over 8 cells is 0.06. The two DD hybrids take 1/ε∞ = 0.279.", "r²SCAN": 1.31, "TASK": 2.26, "HSE06": 2.42, "HISS": 3.32, "DD-PBE0": 3.4, "DD-RSH-CAM": 4.19, "G₀W₀ on r²SCAN": 2.87}], "agreement": {"margin": 0.1, "all methods": {"on_each_member's_sign": {"agree": 3, "disagree": 0}, "on_each_pair's_order": {"agree": 1, "disagree": 0, "too_close_to_tell": 2}}, "TASK against r²SCAN": {"on_each_member's_sign": {"agree": 3, "disagree": 0}, "on_each_pair's_order": {"agree": 1, "disagree": 0, "too_close_to_tell": 2}, "mean_difference": 0.963, "mean_absolute_difference_as_percent_of_the_mean_size": 69.6, "mean_absolute_difference_in_changes_between_members_as_percent_of_their_mean_size": 18.8}, "HSE06 against r²SCAN": {"on_each_member's_sign": {"agree": 3, "disagree": 0}, "on_each_pair's_order": {"agree": 1, "disagree": 0, "too_close_to_tell": 2}, "mean_difference": 1.12, "mean_absolute_difference_as_percent_of_the_mean_size": 80.7, "mean_absolute_difference_in_changes_between_members_as_percent_of_their_mean_size": 6.3}, "HISS against r²SCAN": {"on_each_member's_sign": {"agree": 3, "disagree": 0}, "on_each_pair's_order": {"agree": 1, "disagree": 0, "too_close_to_tell": 2}, "mean_difference": 2.03, "mean_absolute_difference_as_percent_of_the_mean_size": 146.5, "mean_absolute_difference_in_changes_between_members_as_percent_of_their_mean_size": 25.0}, "DD-PBE0 against r²SCAN": {"on_each_member's_sign": {"agree": 3, "disagree": 0}, "on_each_pair's_order": {"agree": 1, "disagree": 0, "too_close_to_tell": 2}, "mean_difference": 2.07, "mean_absolute_difference_as_percent_of_the_mean_size": 149.9, "mean_absolute_difference_in_changes_between_members_as_percent_of_their_mean_size": 18.7}, "DD-RSH-CAM against r²SCAN": {"on_each_member's_sign": {"agree": 3, "disagree": 0}, "on_each_pair's_order": {"agree": 1, "disagree": 0, "too_close_to_tell": 2}, "mean_difference": 2.86, "mean_absolute_difference_as_percent_of_the_mean_size": 206.7, "mean_absolute_difference_in_changes_between_members_as_percent_of_their_mean_size": 18.8}, "G₀W₀ on r²SCAN against r²SCAN": {"on_each_member's_sign": {"agree": 3, "disagree": 0}, "on_each_pair's_order": {"agree": 1, "disagree": 0, "too_close_to_tell": 2}, "mean_difference": 1.58, "mean_absolute_difference_as_percent_of_the_mean_size": 114.0, "mean_absolute_difference_in_changes_between_members_as_percent_of_their_mean_size": 18.8}}}, {"quantity": "valence edge against a reference at the O atoms, in eV", "methods_and_checks": ["Plane-wave PAW calculations in the DFT code, on periodic amorphous cells of about 72 metal atoms, which a learned potential quenched and r²SCAN relaxed. The other methods are single points there, and the nuclei are at rest. DD-PBE0 has 1/ε∞ of exact exchange, and HISS is a double range-separated hybrid. DD-RSH-CAM has Thomas and Fermi's range here, counting the d shells, which isn't fitted to ε(q) as the published method's is. Each value is from six to eight cells, which the methods share, so they can agree on a difference that is only the cells' scatter. Cells that began to crystallise were dropped, and r²SCAN aged the rest by keeping the lower forms that passing defects set off. Real films are sputtered or grown, and not quenched. An edge's zero is the electrostatic potential within 0.5 Å of the O nuclei, less the free atom's, as a mean. It depends on the PAW datasets, so only changes between films in one method mean anything. Those aren't band offsets, since the zero moves with O's neighbours, as a core level does. Before any ageing, eight cells of InGaZnO₄ that were three times as large had mean gaps at Γ 11 ± 4% narrower in r²SCAN and 7 ± 2% in HSE06 than eight of this size (with standard errors). So the gap isn't converged in size, probably since a larger cell holds a deeper tail state."], "members": [{"member": "cooled at 3 K/ps", "note": "r²SCAN's standard error over 8 cells is 0.02. The two DD hybrids take 1/ε∞ = 0.275.", "r²SCAN": -10.22, "TASK": -10.72, "HSE06": -11.05, "HISS": -12.06, "DD-PBE0": -11.64, "DD-RSH-CAM": -12.45}, {"member": "cooled at 10 K/ps", "note": "r²SCAN's standard error over 8 cells is 0.03. The two DD hybrids take 1/ε∞ = 0.276.", "r²SCAN": -10.15, "TASK": -10.63, "HSE06": -10.97, "HISS": -11.97, "DD-PBE0": -11.57, "DD-RSH-CAM": -12.38}, {"member": "cooled at 270 K/ps", "note": "r²SCAN's standard error over 8 cells is 0.06. The two DD hybrids take 1/ε∞ = 0.279.", "r²SCAN": -10.09, "TASK": -10.57, "HSE06": -10.92, "HISS": -11.92, "DD-PBE0": -11.54, "DD-RSH-CAM": -12.36}], "agreement": {"margin": 0.09, "all methods": {"on_each_member's_sign": {"agree": 3, "disagree": 0}, "on_each_pair's_order": {"agree": 0, "disagree": 0, "too_close_to_tell": 3}}, "TASK against r²SCAN": {"on_each_member's_sign": {"agree": 3, "disagree": 0}, "on_each_pair's_order": {"agree": 1, "disagree": 0, "too_close_to_tell": 2}, "mean_difference": -0.487, "mean_absolute_difference_as_percent_of_the_mean_size": 4.8, "mean_absolute_difference_in_changes_between_members_as_percent_of_their_mean_size": null}, "HSE06 against r²SCAN": {"on_each_member's_sign": {"agree": 3, "disagree": 0}, "on_each_pair's_order": {"agree": 1, "disagree": 0, "too_close_to_tell": 2}, "mean_difference": -0.827, "mean_absolute_difference_as_percent_of_the_mean_size": 8.1, "mean_absolute_difference_in_changes_between_members_as_percent_of_their_mean_size": null}, "HISS against r²SCAN": {"on_each_member's_sign": {"agree": 3, "disagree": 0}, "on_each_pair's_order": {"agree": 1, "disagree": 0, "too_close_to_tell": 2}, "mean_difference": -1.83, "mean_absolute_difference_as_percent_of_the_mean_size": 18.0, "mean_absolute_difference_in_changes_between_members_as_percent_of_their_mean_size": null}, "DD-PBE0 against r²SCAN": {"on_each_member's_sign": {"agree": 3, "disagree": 0}, "on_each_pair's_order": {"agree": 1, "disagree": 0, "too_close_to_tell": 2}, "mean_difference": -1.43, "mean_absolute_difference_as_percent_of_the_mean_size": 14.1, "mean_absolute_difference_in_changes_between_members_as_percent_of_their_mean_size": null}, "DD-RSH-CAM against r²SCAN": {"on_each_member's_sign": {"agree": 3, "disagree": 0}, "on_each_pair's_order": {"agree": 0, "disagree": 0, "too_close_to_tell": 3}, "mean_difference": -2.24, "mean_absolute_difference_as_percent_of_the_mean_size": 22.1, "mean_absolute_difference_in_changes_between_members_as_percent_of_their_mean_size": null}}}, {"quantity": "conduction edge against a reference at the O atoms, in eV", "methods_and_checks": ["Plane-wave PAW calculations in the DFT code, on periodic amorphous cells of about 72 metal atoms, which a learned potential quenched and r²SCAN relaxed. The other methods are single points there, and the nuclei are at rest. DD-PBE0 has 1/ε∞ of exact exchange, and HISS is a double range-separated hybrid. DD-RSH-CAM has Thomas and Fermi's range here, counting the d shells, which isn't fitted to ε(q) as the published method's is. Each value is from six to eight cells, which the methods share, so they can agree on a difference that is only the cells' scatter. Cells that began to crystallise were dropped, and r²SCAN aged the rest by keeping the lower forms that passing defects set off. Real films are sputtered or grown, and not quenched. An edge's zero is the electrostatic potential within 0.5 Å of the O nuclei, less the free atom's, as a mean. It depends on the PAW datasets, so only changes between films in one method mean anything. Those aren't band offsets, since the zero moves with O's neighbours, as a core level does."], "members": [{"member": "cooled at 3 K/ps", "note": "r²SCAN's standard error over 8 cells is 0.007. The two DD hybrids take 1/ε∞ = 0.275.", "r²SCAN": -8.74, "TASK": -8.27, "HSE06": -8.45, "HISS": -8.55, "DD-PBE0": -8.11, "DD-RSH-CAM": -8.13}, {"member": "cooled at 10 K/ps", "note": "r²SCAN's standard error over 8 cells is 0.01. The two DD hybrids take 1/ε∞ = 0.276.", "r²SCAN": -8.77, "TASK": -8.3, "HSE06": -8.48, "HISS": -8.58, "DD-PBE0": -8.13, "DD-RSH-CAM": -8.16}, {"member": "cooled at 270 K/ps", "note": "r²SCAN's standard error over 8 cells is 0.01. The two DD hybrids take 1/ε∞ = 0.279.", "r²SCAN": -8.78, "TASK": -8.31, "HSE06": -8.49, "HISS": -8.6, "DD-PBE0": -8.14, "DD-RSH-CAM": -8.17}], "agreement": {"margin": 0.03, "all methods": {"on_each_member's_sign": {"agree": 3, "disagree": 0}, "on_each_pair's_order": {"agree": 0, "disagree": 0, "too_close_to_tell": 3}}, "TASK against r²SCAN": {"on_each_member's_sign": {"agree": 3, "disagree": 0}, "on_each_pair's_order": {"agree": 1, "disagree": 0, "too_close_to_tell": 2}, "mean_difference": 0.47, "mean_absolute_difference_as_percent_of_the_mean_size": 5.4, "mean_absolute_difference_in_changes_between_members_as_percent_of_their_mean_size": null}, "HSE06 against r²SCAN": {"on_each_member's_sign": {"agree": 3, "disagree": 0}, "on_each_pair's_order": {"agree": 1, "disagree": 0, "too_close_to_tell": 2}, "mean_difference": 0.29, "mean_absolute_difference_as_percent_of_the_mean_size": 3.3, "mean_absolute_difference_in_changes_between_members_as_percent_of_their_mean_size": null}, "HISS against r²SCAN": {"on_each_member's_sign": {"agree": 3, "disagree": 0}, "on_each_pair's_order": {"agree": 1, "disagree": 0, "too_close_to_tell": 2}, "mean_difference": 0.187, "mean_absolute_difference_as_percent_of_the_mean_size": 2.1, "mean_absolute_difference_in_changes_between_members_as_percent_of_their_mean_size": null}, "DD-PBE0 against r²SCAN": {"on_each_member's_sign": {"agree": 3, "disagree": 0}, "on_each_pair's_order": {"agree": 0, "disagree": 0, "too_close_to_tell": 3}, "mean_difference": 0.637, "mean_absolute_difference_as_percent_of_the_mean_size": 7.3, "mean_absolute_difference_in_changes_between_members_as_percent_of_their_mean_size": null}, "DD-RSH-CAM against r²SCAN": {"on_each_member's_sign": {"agree": 3, "disagree": 0}, "on_each_pair's_order": {"agree": 1, "disagree": 0, "too_close_to_tell": 2}, "mean_difference": 0.61, "mean_absolute_difference_as_percent_of_the_mean_size": 7.0, "mean_absolute_difference_in_changes_between_members_as_percent_of_their_mean_size": null}}}, {"quantity": "electron's effective mass, in m₀", "methods_and_checks": ["Plane-wave PAW calculations in the DFT code, on periodic amorphous cells of about 72 metal atoms, which a learned potential quenched and r²SCAN relaxed. The other methods are single points there, and the nuclei are at rest. Each value is from six to eight cells, which the methods share, so they can agree on a difference that is only the cells' scatter. Cells that began to crystallise were dropped, and r²SCAN aged the rest by keeping the lower forms that passing defects set off. Real films are sputtered or grown, and not quenched. The mass is the mean of three at the conduction band's minimum, with no carriers."], "members": [{"member": "cooled at 3 K/ps", "note": "r²SCAN's standard error over 8 cells is 0.002.", "r²SCAN": 0.235, "TASK": 0.29, "HSE06": 0.26}, {"member": "cooled at 10 K/ps", "note": "r²SCAN's standard error over 8 cells is 0.001.", "r²SCAN": 0.235, "TASK": 0.292, "HSE06": 0.261}, {"member": "cooled at 270 K/ps", "note": "r²SCAN's standard error over 8 cells is 0.002.", "r²SCAN": 0.241, "TASK": 0.3, "HSE06": 0.267}], "agreement": {"margin": 0.004, "all methods": {"on_each_member's_sign": {"agree": 3, "disagree": 0}, "on_each_pair's_order": {"agree": 2, "disagree": 0, "too_close_to_tell": 1}}, "TASK against r²SCAN": {"on_each_member's_sign": {"agree": 3, "disagree": 0}, "on_each_pair's_order": {"agree": 2, "disagree": 0, "too_close_to_tell": 1}, "mean_difference": 0.057, "mean_absolute_difference_as_percent_of_the_mean_size": 24.1, "mean_absolute_difference_in_changes_between_members_as_percent_of_their_mean_size": 66.7}, "HSE06 against r²SCAN": {"on_each_member's_sign": {"agree": 3, "disagree": 0}, "on_each_pair's_order": {"agree": 2, "disagree": 0, "too_close_to_tell": 1}, "mean_difference": 0.0257, "mean_absolute_difference_as_percent_of_the_mean_size": 10.8, "mean_absolute_difference_in_changes_between_members_as_percent_of_their_mean_size": 16.7}}}, {"quantity": "optical permittivity ε∞", "methods_and_checks": ["Plane-wave PAW calculations in the DFT code, on periodic amorphous cells of about 72 metal atoms, which a learned potential quenched and r²SCAN relaxed. The other methods are single points there, and the nuclei are at rest. Each value is from six to eight cells, which the methods share, so they can agree on a difference that is only the cells' scatter. Cells that began to crystallise were dropped, and r²SCAN aged the rest by keeping the lower forms that passing defects set off. Real films are sputtered or grown, and not quenched. DD-PBE0's share of exact exchange is here 1.11 over r²SCAN's ε∞ of the cell."], "members": [{"member": "cooled at 3 K/ps", "note": "r²SCAN's standard error over 8 cells is 0.02.", "r²SCAN": 4.03, "DD-PBE0": 3.63}, {"member": "cooled at 10 K/ps", "note": "r²SCAN's standard error over 8 cells is 0.02.", "r²SCAN": 4.03, "DD-PBE0": 3.62}, {"member": "cooled at 270 K/ps", "note": "r²SCAN's standard error over 8 cells is 0.02.", "r²SCAN": 3.99, "DD-PBE0": 3.58}], "agreement": {"margin": 0.05, "DD-PBE0 against r²SCAN": {"on_each_member's_sign": {"agree": 3, "disagree": 0}, "on_each_pair's_order": {"agree": 0, "disagree": 0, "too_close_to_tell": 3}, "mean_difference": -0.407, "mean_absolute_difference_as_percent_of_the_mean_size": 10.1, "mean_absolute_difference_in_changes_between_members_as_percent_of_their_mean_size": null}}}, {"quantity": "ions' part of the static permittivity", "methods_and_checks": ["Plane-wave PAW calculations in the DFT code, on periodic amorphous cells of about 72 metal atoms, which a learned potential quenched and r²SCAN relaxed. The other methods are single points there, and the nuclei are at rest. Each value is from six to eight cells, which the methods share, so they can agree on a difference that is only the cells' scatter. Cells that began to crystallise were dropped, and r²SCAN aged the rest by keeping the lower forms that passing defects set off. Real films are sputtered or grown, and not quenched. The ions' part is harmonic and at fixed strain, and one soft mode can raise it greatly, so a film's is its cells' median."], "members": [{"member": "cooled at 3 K/ps", "note": "r²SCAN's standard error over 8 cells is 0.2.", "r²SCAN": 9.2}, {"member": "cooled at 10 K/ps", "note": "r²SCAN's standard error over 8 cells is 0.3.", "r²SCAN": 9.5}, {"member": "cooled at 270 K/ps", "note": "r²SCAN's standard error over 8 cells is 0.2.", "r²SCAN": 8.7}]}, {"quantity": "density, in g/cm³", "methods_and_checks": ["Plane-wave PAW calculations in the DFT code, on periodic amorphous cells of about 72 metal atoms, which a learned potential quenched and r²SCAN relaxed. The other methods are single points there, and the nuclei are at rest. Each value is from six to eight cells, which the methods share, so they can agree on a difference that is only the cells' scatter. Cells that began to crystallise were dropped, and r²SCAN aged the rest by keeping the lower forms that passing defects set off. Real films are sputtered or grown, and not quenched."], "members": [{"member": "cooled at 3 K/ps", "note": "r²SCAN's standard error over 8 cells is 0.03.", "r²SCAN": 5.88}, {"member": "cooled at 10 K/ps", "note": "r²SCAN's standard error over 8 cells is 0.03.", "r²SCAN": 5.84}, {"member": "cooled at 270 K/ps", "note": "r²SCAN's standard error over 8 cells is 0.04.", "r²SCAN": 5.75}]}, {"quantity": "mean In–O bond, in Å", "methods_and_checks": ["Plane-wave PAW calculations in the DFT code, on periodic amorphous cells of about 72 metal atoms, which a learned potential quenched and r²SCAN relaxed. The other methods are single points there, and the nuclei are at rest. Each value is from six to eight cells, which the methods share, so they can agree on a difference that is only the cells' scatter. Cells that began to crystallise were dropped, and r²SCAN aged the rest by keeping the lower forms that passing defects set off. Real films are sputtered or grown, and not quenched. A metal atom is bonded to each O within 2.65 Å for In, 2.4 for Ga and 2.5 for Zn."], "members": [{"member": "cooled at 3 K/ps", "note": "r²SCAN's standard error over 8 cells is 0.004.", "r²SCAN": 2.182}, {"member": "cooled at 10 K/ps", "note": "r²SCAN's standard error over 8 cells is 0.003.", "r²SCAN": 2.178}, {"member": "cooled at 270 K/ps", "note": "r²SCAN's standard error over 8 cells is 0.002.", "r²SCAN": 2.177}]}, {"quantity": "mean Ga–O bond, in Å", "methods_and_checks": ["Plane-wave PAW calculations in the DFT code, on periodic amorphous cells of about 72 metal atoms, which a learned potential quenched and r²SCAN relaxed. The other methods are single points there, and the nuclei are at rest. Each value is from six to eight cells, which the methods share, so they can agree on a difference that is only the cells' scatter. Cells that began to crystallise were dropped, and r²SCAN aged the rest by keeping the lower forms that passing defects set off. Real films are sputtered or grown, and not quenched. A metal atom is bonded to each O within 2.65 Å for In, 2.4 for Ga and 2.5 for Zn."], "members": [{"member": "cooled at 3 K/ps", "note": "r²SCAN's standard error over 8 cells is 0.003.", "r²SCAN": 1.888}, {"member": "cooled at 10 K/ps", "note": "r²SCAN's standard error over 8 cells is 0.005.", "r²SCAN": 1.89}, {"member": "cooled at 270 K/ps", "note": "r²SCAN's standard error over 8 cells is 0.004.", "r²SCAN": 1.888}]}, {"quantity": "mean Zn–O bond, in Å", "methods_and_checks": ["Plane-wave PAW calculations in the DFT code, on periodic amorphous cells of about 72 metal atoms, which a learned potential quenched and r²SCAN relaxed. The other methods are single points there, and the nuclei are at rest. Each value is from six to eight cells, which the methods share, so they can agree on a difference that is only the cells' scatter. Cells that began to crystallise were dropped, and r²SCAN aged the rest by keeping the lower forms that passing defects set off. Real films are sputtered or grown, and not quenched. A metal atom is bonded to each O within 2.65 Å for In, 2.4 for Ga and 2.5 for Zn."], "members": [{"member": "cooled at 3 K/ps", "note": "r²SCAN's standard error over 8 cells is 0.004.", "r²SCAN": 2.015}, {"member": "cooled at 10 K/ps", "note": "r²SCAN's standard error over 8 cells is 0.006.", "r²SCAN": 2.019}, {"member": "cooled at 270 K/ps", "note": "r²SCAN's standard error over 8 cells is 0.005.", "r²SCAN": 2.009}]}, {"quantity": "mean number of bonds of In", "methods_and_checks": ["Plane-wave PAW calculations in the DFT code, on periodic amorphous cells of about 72 metal atoms, which a learned potential quenched and r²SCAN relaxed. The other methods are single points there, and the nuclei are at rest. Each value is from six to eight cells, which the methods share, so they can agree on a difference that is only the cells' scatter. Cells that began to crystallise were dropped, and r²SCAN aged the rest by keeping the lower forms that passing defects set off. Real films are sputtered or grown, and not quenched. A metal atom is bonded to each O within 2.65 Å for In, 2.4 for Ga and 2.5 for Zn."], "members": [{"member": "cooled at 3 K/ps", "note": "r²SCAN's standard error over 8 cells is 0.05.", "r²SCAN": 5.54}, {"member": "cooled at 10 K/ps", "note": "r²SCAN's standard error over 8 cells is 0.04.", "r²SCAN": 5.47}, {"member": "cooled at 270 K/ps", "note": "r²SCAN's standard error over 8 cells is 0.03.", "r²SCAN": 5.46}]}, {"quantity": "mean number of bonds of Ga", "methods_and_checks": ["Plane-wave PAW calculations in the DFT code, on periodic amorphous cells of about 72 metal atoms, which a learned potential quenched and r²SCAN relaxed. The other methods are single points there, and the nuclei are at rest. Each value is from six to eight cells, which the methods share, so they can agree on a difference that is only the cells' scatter. Cells that began to crystallise were dropped, and r²SCAN aged the rest by keeping the lower forms that passing defects set off. Real films are sputtered or grown, and not quenched. A metal atom is bonded to each O within 2.65 Å for In, 2.4 for Ga and 2.5 for Zn."], "members": [{"member": "cooled at 3 K/ps", "note": "r²SCAN's standard error over 8 cells is 0.03.", "r²SCAN": 4.32}, {"member": "cooled at 10 K/ps", "note": "r²SCAN's standard error over 8 cells is 0.06.", "r²SCAN": 4.34}, {"member": "cooled at 270 K/ps", "note": "r²SCAN's standard error over 8 cells is 0.04.", "r²SCAN": 4.31}]}, {"quantity": "mean number of bonds of Zn", "methods_and_checks": ["Plane-wave PAW calculations in the DFT code, on periodic amorphous cells of about 72 metal atoms, which a learned potential quenched and r²SCAN relaxed. The other methods are single points there, and the nuclei are at rest. Each value is from six to eight cells, which the methods share, so they can agree on a difference that is only the cells' scatter. Cells that began to crystallise were dropped, and r²SCAN aged the rest by keeping the lower forms that passing defects set off. Real films are sputtered or grown, and not quenched. A metal atom is bonded to each O within 2.65 Å for In, 2.4 for Ga and 2.5 for Zn."], "members": [{"member": "cooled at 3 K/ps", "note": "r²SCAN's standard error over 8 cells is 0.04.", "r²SCAN": 4.23}, {"member": "cooled at 10 K/ps", "note": "r²SCAN's standard error over 8 cells is 0.06.", "r²SCAN": 4.27}, {"member": "cooled at 270 K/ps", "note": "r²SCAN's standard error over 8 cells is 0.05.", "r²SCAN": 4.17}]}, {"quantity": "mean number of bonds of O", "methods_and_checks": ["Plane-wave PAW calculations in the DFT code, on periodic amorphous cells of about 72 metal atoms, which a learned potential quenched and r²SCAN relaxed. The other methods are single points there, and the nuclei are at rest. Each value is from six to eight cells, which the methods share, so they can agree on a difference that is only the cells' scatter. Cells that began to crystallise were dropped, and r²SCAN aged the rest by keeping the lower forms that passing defects set off. Real films are sputtered or grown, and not quenched. A metal atom is bonded to each O within 2.65 Å for In, 2.4 for Ga and 2.5 for Zn."], "members": [{"member": "cooled at 3 K/ps", "note": "r²SCAN's standard error over 8 cells is 0.02.", "r²SCAN": 3.52}, {"member": "cooled at 10 K/ps", "note": "r²SCAN's standard error over 8 cells is 0.03.", "r²SCAN": 3.52}, {"member": "cooled at 270 K/ps", "note": "r²SCAN's standard error over 8 cells is 0.02.", "r²SCAN": 3.48}]}]}